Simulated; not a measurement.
{"material": "amorphous Si₆₇C₃₃ at 2.376 g/cm³", "family": "covalent amorphous films", "design": {"base": "Si", "second": "C", "second_percent": 33, "third": null, "third_percent": 0, "fourth": null, "fourth_percent": 0, "packing": 96}, "nominal_atomic_percent": {"C": 33.0, "Si": 67.0}, "method": "One cell of this glass, which learned potentials quenched from the melt and DFT then relaxed. One cell's values scatter about the glass's. Springs hindered gas molecules from forming while it was hot, and where there is Si they also hinder any O from bonding to C or H. The density is an input. So fast a quench leaves far more dangling bonds than a real film has, and the composition may really crystallise or unmix. VASP then calculated the cells in r²SCAN+rVV10 at one k-point, without spin. A cell counts as relaxed if no force is over 0.15 eV/Å. A learned potential proposes how the ions follow a strain or a field, and directions in which it slides are pinned. That can leave one cell's modulus a fifth too high. The moduli are Voigt's averages, an upper bound. Neighbours are counted within 0.4 Å of the sum of their covalent radii but not across four-membered rings, and their means are over the atoms other than hydrogen. The mean bond length averages each kind of bond's median, and leaves out bonds to hydrogen. The formation energy is from the elements' crystals and molecules, whose runs had their own cutoff and k-meshes, with no correction. The electrons' responses are plain r²SCAN's. The spectrum is of independent electrons on a finer mesh, with the empty bands raised by HSE06's shift. The index is at 633 nm, from ε∞ in a finite field, with that spectrum's dispersion. A defect's absorption can pull a cell's index below √ε∞.", "check_against_measurements": {"summary": "Against measurements on deposited films, at their measured densities, this method's mean error, and its root-mean-square error in a change, were: Young's modulus 15% high and 31% (9 cases, and 4 with no value); index 31% high and 76% (10 cases, and 7 with no value); dielectric constant κ 4% low and 23% (13 cases, and 1 with no value). Over amorphous materials of all sorts, they were 1% high and 2% for 50 bond lengths, and 1% high and 13% for 53 coordination numbers. The index did no better than predicting no change. No formation energy or thermal conductivity was compared.", "properties": {"Young's modulus": {"bar": "missed, with an error in a change of 31%, against a bar of 22% and 143% for predicting no change", "least_change_taken_as_resolved": "37%"}, "dielectric constant κ": {"bar": "missed, with an error in a change of 23%, against a bar of 15% and 40% for predicting no change", "least_change_taken_as_resolved": "27%"}, "mean bond length": {"bar": "missed, with an error in a change of 2.7% among films, against a bar of 2% and 22% for predicting no change", "least_change_taken_as_resolved": "4%"}, "mean coordination number": {"bar": "missed, with an error in a change of 13% (15% among films), against a bar of 10% and 69% for predicting no change", "least_change_taken_as_resolved": "17%"}}, "failed": {"refractive index": "an error in a change of 76%, against a bar of 3.5% and 18% for predicting no change"}}, "atoms_in_the_cell": {"C": 33, "Si": 67}, "density_g_per_cm3": 2.376, "youngs_modulus_gpa": 144.406, "mean_coordination": 3.86, "mean_bond_length_angstrom": 2.1, "formation_energy_ev_per_atom": 0.335, "pressure_gpa": -7.66, "bulk_modulus_gpa": 67.078, "shear_modulus_gpa": 63.269, "hse06_gap_between_levels_at_gamma_ev": 0.126, "failures": ["It gave no response to a field. Its gap in r²SCAN is under 0.25 eV, which is too narrow for a finite field."], "structure_from_the_learned_potential": {"cubic_cell_side_angstrom": 11.677, "positions_angstrom": {"C": [[2.617, 4.133, 10.955], [3.217, 2.928, 7.776], [8.035, 9.607, 8.189], [0.432, 10.232, 1.514], [7.432, 0.091, 5.714], [7.731, 1.536, 3.13], [7.87, 7.215, 1.331], [10.189, 8.252, 2.96], [9.224, 9.351, 5.623], [9.074, 9.872, 0.582], [2.732, 0.587, 3.415], [10.054, 7.186, 7.476], [2.995, 9.582, 1.757], [10.184, 5.295, 0.997], [4.251, 5.857, 8.912], [1.309, 7.375, 2.826], [10.588, 0.478, 5.949], [0.605, 9.707, 4.787], [6.132, 7.744, 10.521], [6.313, 3.743, 8.245], [9.195, 0.833, 8.314], [4.709, 11.098, 7.503], [0.474, 1.624, 8.973], [6.258, 4.934, 11.299], [6.08, 9.029, 5.745], [9.012, 6.752, 10.245], [6.983, 6.816, 7.663], [7.637, 6.926, 4.286], [11.226, 10.141, 7.92], [9.977, 11.277, 3.444], [5.476, 1.519, 10.531], [1.259, 8.224, 9.529], [7.44, 9.803, 3.216]], "Si": [[5.682, 9.608, 3.927], [0.638, 10.865, 11.376], [11.4, 6.581, 6.422], [0.108, 7.934, 4.078], [10.962, 0.357, 7.838], [10.569, 10.513, 5.036], [5.698, 3.458, 10.068], [8.663, 8.444, 4.076], [2.755, 6.322, 2.61], [6.132, 1.845, 2.369], [1.119, 9.731, 6.68], [9.644, 1.928, 11.55], [9.799, 8.38, 11.097], [2.712, 2.5, 2.618], [1.436, 7.648, 7.714], [8.477, 11.486, 11.42], [9.059, 2.725, 3.552], [4.345, 8.352, 2.291], [2.838, 5.753, 0.151], [5.624, 8.981, 0.214], [2.344, 1.457, 8.684], [3.234, 4.491, 4.244], [2.069, 3.323, 6.081], [6.629, 8.346, 8.724], [5.754, 0.555, 8.812], [8.0, 11.284, 9.069], [2.827, 11.029, 7.849], [0.276, 1.441, 10.911], [7.567, 9.143, 1.447], [6.7, 4.2, 1.401], [1.041, 7.164, 11.07], [9.785, 7.019, 1.522], [3.648, 1.025, 10.86], [2.362, 9.768, 9.914], [7.608, 10.007, 6.318], [9.245, 2.444, 9.279], [8.875, 1.112, 6.467], [9.203, 3.825, 1.408], [9.216, 3.414, 5.925], [4.605, 0.327, 3.801], [1.813, 10.654, 2.855], [10.821, 1.182, 4.173], [5.159, 2.437, 7.459], [1.469, 1.683, 4.365], [11.453, 9.396, 9.678], [5.527, 0.572, 6.013], [6.324, 0.678, 0.301], [4.884, 6.283, 10.647], [10.636, 5.749, 10.955], [11.325, 3.424, 8.905], [8.094, 11.533, 3.759], [2.224, 2.602, 0.212], [8.169, 4.021, 8.0], [6.562, 7.171, 5.738], [7.448, 6.543, 11.264], [11.506, 4.182, 6.63], [8.728, 6.327, 8.369], [3.646, 7.079, 7.499], [5.687, 5.43, 7.773], [4.653, 5.812, 5.697], [5.014, 9.207, 7.301], [3.696, 10.366, 0.104], [1.389, 8.551, 1.402], [10.336, 10.013, 2.075], [3.495, 4.149, 9.321], [9.713, 8.968, 7.403], [7.15, 6.234, 2.728]]}}, "structure_relaxed_by_dft": {"cubic_cell_side_angstrom": 11.677, "positions_angstrom": {"C": [[2.654, 4.154, 10.966], [3.212, 2.932, 7.787], [8.033, 9.606, 8.183], [0.429, 10.222, 1.515], [7.429, 0.105, 5.703], [7.728, 1.524, 3.13], [7.884, 7.21, 1.336], [10.203, 8.255, 2.963], [9.24, 9.352, 5.631], [9.101, 9.861, 0.569], [2.705, 0.585, 3.411], [10.05, 7.188, 7.46], [2.968, 9.539, 1.768], [10.185, 5.287, 0.993], [4.234, 5.865, 8.898], [1.3, 7.357, 2.812], [10.596, 0.475, 5.961], [0.625, 9.724, 4.777], [6.131, 7.763, 10.525], [6.28, 3.75, 8.25], [9.178, 0.852, 8.31], [4.712, 11.1, 7.485], [0.475, 1.64, 9.006], [6.24, 4.933, 11.299], [6.082, 9.028, 5.729], [9.028, 6.717, 10.225], [6.975, 6.809, 7.652], [7.671, 6.915, 4.295], [11.22, 10.142, 7.948], [9.976, 11.287, 3.44], [5.487, 1.512, 10.525], [1.29, 8.24, 9.539], [7.457, 9.793, 3.217]], "Si": [[5.688, 9.606, 3.911], [0.642, 10.863, 11.379], [11.405, 6.577, 6.393], [0.117, 7.948, 4.069], [10.949, 0.36, 7.858], [10.577, 10.521, 5.03], [5.723, 3.475, 10.089], [8.674, 8.452, 4.076], [2.763, 6.302, 2.625], [6.114, 1.843, 2.367], [1.114, 9.745, 6.682], [9.649, 1.942, 11.542], [9.817, 8.356, 11.097], [2.676, 2.495, 2.635], [1.438, 7.661, 7.713], [8.503, 11.472, 11.41], [9.076, 2.729, 3.557], [4.358, 8.327, 2.294], [2.872, 5.768, 0.194], [5.657, 8.989, 0.254], [2.34, 1.449, 8.696], [3.227, 4.467, 4.246], [2.064, 3.335, 6.101], [6.631, 8.348, 8.715], [5.767, 0.56, 8.8], [8.003, 11.287, 9.065], [2.826, 11.051, 7.831], [0.269, 1.431, 10.932], [7.597, 9.141, 1.454], [6.683, 4.203, 1.415], [1.018, 7.162, 11.062], [9.794, 7.013, 1.542], [3.644, 1.029, 10.841], [2.382, 9.807, 9.915], [7.61, 10.015, 6.31], [9.247, 2.471, 9.27], [8.875, 1.122, 6.461], [9.194, 3.81, 1.409], [9.194, 3.42, 5.915], [4.596, 0.296, 3.791], [1.78, 10.625, 2.893], [10.826, 1.188, 4.184], [5.15, 2.44, 7.446], [1.456, 1.696, 4.393], [11.448, 9.411, 9.704], [5.525, 0.591, 5.98], [6.336, 0.634, 0.293], [4.875, 6.318, 10.615], [10.644, 5.705, 10.922], [11.322, 3.455, 8.911], [8.095, 11.516, 3.766], [2.229, 2.595, 0.235], [8.151, 4.02, 8.022], [6.565, 7.172, 5.731], [7.459, 6.545, 11.262], [11.498, 4.192, 6.632], [8.711, 6.305, 8.363], [3.635, 7.081, 7.476], [5.663, 5.432, 7.746], [4.661, 5.825, 5.671], [5.021, 9.206, 7.297], [3.696, 10.363, 0.126], [1.361, 8.531, 1.384], [10.341, 10.01, 2.079], [3.48, 4.172, 9.287], [9.711, 8.992, 7.415], [7.171, 6.229, 2.739]]}}, "run_times": ["melt and quenches on learned NEPs in LAMMPS, and an anneal on PET-MAD-S 1.6, 6 runs (100 atoms): 2,255 to 2,467 s each on 4 vCPUs (Intel Xeon).", "r²SCAN+rVV10 relaxation in VASP, 6 runs (100 atoms): 475 to 924 s each on 16 vCPUs (AMD EPYC, Intel Xeon).", "r²SCAN response to a field in VASP, with no result: 48 s on 16 vCPUs (Intel Xeon).", "r²SCAN+rVV10 elastic constants in VASP, 6 runs (100 atoms): 916 to 1,349 s each on 16 vCPUs (AMD EPYC, Intel Xeon).", "HSE06 levels in VASP, 4 runs (100 atoms): 89 to 227 s each on 16 vCPUs (AMD EPYC, Intel Xeon).", "r²SCAN optical spectrum in VASP, 4 runs (100 atoms): 288 to 1,247 s each on 16 vCPUs (AMD EPYC, Intel Xeon).", "r²SCAN response to a field in VASP, 3 runs (100 atoms): 2,238 to 2,607 s each on 16 vCPUs (AMD EPYC, Intel Xeon).", "r²SCAN+rVV10 force constants in VASP, 3 runs (100 atoms): 478 to 778 s each on 16 vCPUs (AMD EPYC)."]}